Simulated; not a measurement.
{"formula": "K4Eu2UGe4O16", "space_group": "P-1", "property": "band gap", "method": {"name": "HSE06, without phonons or spin–orbit coupling", "program": "dft", "known_error": "We have no test on trivalent europium, whose empty 4f level may set the gap, and in our tests on three chalcogenides of divalent europium, whose gaps start from 4f levels, HSE06 was 1 to 1.5 eV narrower than the measured gap."}, "notes": ["The least direct gap is taken within one spin.", "Spin–orbit coupling, which is left out, splits a partly filled f shell, and may change this gap markedly.", "Coordinates of k are in the reciprocal axes of the conventional cell.", "The remaining notes are on the crystal's structure and ground state.", "r²SCAN puts Eu's filled 4f levels too high, which narrows the gap of a compound of divalent Eu or closes it, and its volume can be 5% too small. It also binds trivalent Eu too weakly, by about 0.6 eV for each Eu atom beyond its usual error, in our test against measurement.", "r²SCAN can choose the wrong magnetic order, or give one to a crystal that really has none."], "caution": "The crystal's structure or ground state is in some doubt; see the notes after the results.", "structure": {"cell": {"a": 6.982, "b": 6.979, "c": 9.936, "alpha": 94.41, "beta": 98.78, "gamma": 110.88}, "sites": [["K", "2i", 0.3325, 0.6917, 0.0348], ["K", "2i", 0.4609, 0.7425, 0.3984], ["Eu", "2i", 0.0216, 0.7724, 0.5997], ["U", "1a", 0, 0, 0], ["Ge", "2i", 0.1245, 0.33, 0.7353], ["Ge", "2i", 0.4645, 0.2605, 0.2639], ["O", "2i", 0.0237, 0.5657, 0.3699], ["O", "2i", 0.0425, 0.2773, 0.8908], ["O", "2i", 0.0697, 0.8604, 0.8585], ["O", "2i", 0.1187, 0.1267, 0.6201], ["O", "2i", 0.3106, 0.3148, 0.3697], ["O", "2i", 0.3314, 0.1096, 0.1032], ["O", "2i", 0.3731, 0.8465, 0.649], ["O", "2i", 0.3928, 0.498, 0.7931]], "relaxed_in": "r²SCAN", "starting_structure": "a measured one from the Crystallography Open Database"}, "values": {"band_gap_eV": 3.59, "gap_type": "indirect, but nearly direct", "valence_top_at": "Γ", "conduction_bottom_at": "zone-boundary point k = (0.5, 0, −0.5)", "least_direct_gap_eV": 3.61, "least_direct_gap_at": "Γ", "band_gap_with_spin_orbit_eV": null}, "ground_state": {"method": "r²SCAN", "program": "dft", "energy_above_hull_meV_per_atom": 0, "band_gap_eV": 0.69, "band_gap_with_spin_orbit_eV": 0.65, "magnetic_order": "ferromagnetic", "kind_of_order_is_decided_in_this_method": false}, "notes_on_the_results": {"notes": ["Both edges belong to the majority spin.", "HSE06 with spin–orbit coupling isn't set up here for magnets. The change that the coupling makes in r²SCAN would leave a gap of 3.55 eV, but what it does to this partly filled shell there needn't hold in HSE06.", "The remaining notes are on the crystal's structure and ground state.", "Its Eu has a moment of about 6 μB, which marks it as trivalent, or nearly so. The real trivalent ion has no moment in its ground state, since its orbital moment, which is left out here, cancels its spin. r²SCAN also puts its one empty majority-spin 4f level at or just above the Fermi level, which closes any real gap or makes it far too narrow.", "The magnetic order is undecided, since the lowest states are too close to rank with confidence."]}, "run_times": {"this_property": ["HSE06 single point with band energies (27 atoms, 18 k-points, bands at 9 k-points, spin-polarised): 32 min on 16 vCPUs (AMD EPYC)."]}}